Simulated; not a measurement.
{"step": "As–H → bare As + H in a nearby bond, in a cell of charge +1", "site": "a dangling bond on As, backed by two Ga and one In", "place": "1.1 Å into the In₀.₅Ga₀.₅As from interface 2, the lower (110) face of In₀.₅Ga₀.₅As under Al₂O₃", "stack": "Al₂O₃ on In₀.₅Ga₀.₅As(110)", "series": ["H that leaves one passivated site, to end in a nearby bond (at H120, a dangling bond on As, backed by two Ga and one In) in a stack of Al₂O₃ on In₀.₅Ga₀.₅As(110), by the charge", "the step X–H → bare X + H in a nearby bond, in a cell of charge +1 (X is the site's own atom), at the dangling bonds in a stack of Al₂O₃ on In₀.₅Ga₀.₅As(110)"], "model": "The clean cell has 262 atoms and is 11.8 × 12.5 Å in the plane. It repeats 18 Å of In₀.₅Ga₀.₅As and 12 Å of amorphous Al₂O₃, with no vacuum. The cell is a periodic stack of 18 Å of In₀.₅Ga₀.₅As(110), at its own r²SCAN lattice in the plane, and 12 Å of amorphous Al₂O₃, of about 3.2 g/cm³. The alloy is ordered, with In and Ga in alternate (110) planes, and Ga in the outer ones. The channel's two faces have 8 Ga–O, 4 As–Al, 2 Ga–H and 2 As–H bonds. The film has just enough oxygen to close every shell. The learned potentials NEP89 and PET-MAD melted the film and cooled it over about 110 ps, with restraints that kept the faces' chosen bonds, the layers and a small dipole, and kept it from crystallising. It was chosen from several such quenches for a clean gap and a weak field in the channel, in r²SCAN. r²SCAN made and undid 12 defects in it, to let it settle, and relaxed its atoms and its period. A real interface has many local structures, and this is only one model. Its faces' As was allowed to bond to the film's metal but not to O, which sets a large dipole. Six As and two Ga atoms there are threefold. In HSE06 the film's bands, and probably its defects' levels with them, lie 1.5 eV lower against the channel than on a cation-terminated (001) face, and the barrier for electrons is 1.2 eV in place of 2.8. Measured barriers are nearer the latter.", "method": "Plane-wave PAW DFT in our DFT code, with waves that fade out about a cutoff of 510 eV and end at 561, the one k-point (¼, ¼, ¼) and 0.01 eV of Gaussian smearing. A model of springs sketched routes for this step, with its possible partners and the sides from which they meet. A learned potential followed those, and proposed 4 routes. The meta-GGA r²SCAN took a single point at each one's top, and relaxed the ends of each, with all atoms free in a fixed lattice. It ran a climbing-image nudged elastic band of five inner images on 2 of them, and the one with about the lowest top is given, with a preference for the named bonds and for low ends. The screened hybrid HSE06 then relaxed that route's ends and band again. The values in the double range-separated hybrid HISS are single points on HSE06's structures. A charge's periodic images are removed by this study's own solution of Komsa and Pasquarello's model for layered dielectrics. A band edge is the bulk's in the same functional, lined up by the potential in its layer. Every functional's start, top and end were solved with a search for lower electronic states. This is one step at one site of one model, and another mechanism can be lower. The energies have no vibrations, tunnelling or temperature.", "known_errors": "Against 10 measured activation energies of H₂'s reaction with dangling bonds and of the H's loss, with zero-point terms, HSE06 was 0.35 eV off on average (16% of their size). That missed our marks, but beat predicting no change between like cases. The others' mean misses were: HISS 0.36 eV (17%), r²SCAN 0.39 eV (18%). At the Si and Ge of a channel, its barriers counted from H₂ in the gas were on average 0.33 eV too low (21%), and its energies to free an H atom 0.48 eV too high (18%). Some of the measured barriers count from H₂ dissolved in the oxide, which could move that first error by 0.1 eV (6%) either way. Those are all in Si, SiGe, SiC or SiO₂, and no other material's, passivant's or step's energy was checked. This stack's HSE06 barrier for holes from In₀.₅Ga₀.₅As into amorphous Al₂O₃, as a mean over its interfaces, is 1.04 eV (39%) over one laboratory's measurement. This stack's HSE06 barrier for electrons from the valence edge of In₀.₅Ga₀.₅As into amorphous Al₂O₃, as a mean over its interfaces, is 1.63 eV (48%) under the median of 2 laboratories' measurements. In 162 cases drawn at random, a wider search from another seed found a top over 0.1 eV lower in r²SCAN for 11, by up to 1.05 eV (65% of its barrier). In 124 cases, VASP's r²SCAN barrier on the same structures differed by 0.01 eV on average (0.9%).", "notes": ["In HSE06 H263 ends on As31 alone, and not midway in a bond.", "In r²SCAN another route's end, with the products placed otherwise, lies 0.64 eV under this one's, so the barrier from there is that much higher.", "The two paths differ in whether In19–H263 changes, so some of the functionals' spread may come from that.", "In HSE06, HISS and r²SCAN the start has spin or a change of bonds elsewhere in the stack. Its energy then depends on this thin cell, so no barrier or reaction energy uses it.", "In HSE06, HISS and r²SCAN the top has spin or a change of bonds elsewhere in the stack. Its energy then depends on this thin cell, so no barrier or reaction energy uses it.", "In HSE06, HISS and r²SCAN the end has spin or a change of bonds elsewhere in the stack. Its energy then depends on this thin cell, so no barrier or reaction energy uses it."], "conventions": "The reaction energy is the end's less the start's. Each is this route's own local minimum, with the reactants or the products side by side, and their lowest form can lie well under it. Atoms keep their numbers in the clean stack, but for added ones and the site's own H, which follow those, and z runs across the layers. Each near atom is given in one periodic image, so a bond may cross the cell's edge. An IAO charge is an atom's charge in our DFT code's intrinsic atomic orbitals. This thin cell's gap is wider than the bulk's, so it can hold a carrier on atoms that it would leave in a thick layer.", "bonds_in_HSE06": {"broken": ["As9–H263", "In19–As31"], "formed": ["As31–H263"]}, "paths": {"HSE06": {"distance_along_it_angstrom": [0.0, 0.44, 1.01, 1.52, 1.95, 2.35, 2.81], "uncorrected_energy_eV": [0.0, 0.04, 0.37, 0.95, 0.71, 0.54, 0.5], "lengths_angstrom": {"As9–H263": [1.52, 1.52, 1.57, 2.09, 2.57, 2.89, 3.17], "In19–As31": [2.64, 2.66, 2.82, 2.99, 3.21, 3.47, 3.62], "In19–H263": [2.79, 2.59, 2.25, 2.13, 2.17, 2.18, 2.15], "As31–H263": [2.74, 2.6, 2.23, 1.78, 1.57, 1.53, 1.52]}}, "r²SCAN": {"distance_along_it_angstrom": [0.0, 0.44, 0.96, 1.48, 1.9, 2.29, 2.72], "uncorrected_energy_eV": [0.0, 0.05, 0.33, 0.87, 0.66, 0.51, 0.47], "lengths_angstrom": {"As9–H263": [1.52, 1.52, 1.58, 2.11, 2.56, 2.88, 3.16], "In19–As31": [2.65, 2.67, 2.82, 3.0, 3.21, 3.45, 3.6], "In19–H263": [2.76, 2.55, 2.26, 2.14, 2.15, 2.15, 2.13], "As31–H263": [2.75, 2.59, 2.23, 1.77, 1.58, 1.54, 1.53]}}}, "hydrogen's_vibrations_in_r²SCAN": {"moving_atoms_with_all_others_held": ["H263"], "harmonic_modes_per_cm": {"start": [585, 610, 2162], "top": ["631i", 662, 923], "end": [448, 454, 2068]}, "zero_point_energy_to_add_eV": {"barrier": {"H": -0.11, "D": -0.078}, "reverse_barrier": {"H": -0.086, "D": -0.061}, "reaction_energy": {"H": -0.024, "D": -0.017}}}, "electrons_in_HSE06": {"gap of In₀.₅Ga₀.₅As, eV": 0.52, "start": {"iao_charges": {"H263": 0.04, "As9": -0.12, "In19": 0.27, "As31": -0.18}, "hirshfeld_spins": {"As105": 0.68}}, "top": {"iao_charges": {"H263": 0.07, "As9": -0.26, "In19": 0.36, "As31": -0.17}, "hirshfeld_spins": {"As105": 0.69}}, "end": {"iao_charges": {"H263": -0.04, "As9": -0.25, "In19": 0.36, "As31": 0.01}, "hirshfeld_spins": {"As105": 0.69}}}, "ends_in_HSE06": {"start": [{"atom": "H263", "bonds_angstrom": {"As9": 1.518}}, {"atom": "As9", "bonds_angstrom": {"H263": 1.518, "Ga8": 2.483, "Ga10": 2.548, "In19": 2.67}, "bond_angles_degrees": [76.4, 77.8, 78.1, 113.0, 114.0, 119.2]}, {"atom": "In19", "bonds_angstrom": {"As16": 2.577, "As14": 2.579, "As31": 2.643, "As9": 2.67}, "bond_angles_degrees": [92.8, 110.9, 112.2, 112.3, 113.1, 113.7]}, {"atom": "As31", "bonds_angstrom": {"Ga34": 2.504, "Ga36": 2.509, "In46": 2.617, "In19": 2.643}, "bond_angles_degrees": [101.9, 109.4, 109.8, 111.2, 111.7, 112.3]}], "end": [{"atom": "H263", "bonds_angstrom": {"As31": 1.522}}, {"atom": "As9", "bonds_angstrom": {"Ga8": 2.424, "Ga10": 2.487, "In19": 2.545}, "bond_angles_degrees": [108.1, 108.5, 110.6]}, {"atom": "In19", "bonds_angstrom": {"As9": 2.545, "As16": 2.562, "As14": 2.564}, "bond_angles_degrees": [116.8, 119.6, 121.4]}, {"atom": "As31", "bonds_angstrom": {"H263": 1.522, "Ga34": 2.509, "Ga36": 2.512, "In46": 2.654}, "bond_angles_degrees": [99.1, 99.4, 108.8, 113.7, 113.8, 119.3]}]}, "near_atoms_in_HSE06_angstrom": {"start": {"H263": [0.82, -0.02, -0.63], "As31": [-0.15, 0.03, 1.93], "As9": [0.01, -0.03, -1.91], "In19": [-1.9, 0.05, -0.05], "Ga8": [1.34, 2.06, -2.09], "Ga36": [1.24, -2.05, 1.92], "Ga10": [1.2, -2.27, -2.02], "Ga34": [1.25, 2.11, 1.92], "As22": [2.7, -2.1, -0.09], "As20": [2.74, 2.15, -0.09], "As16": [-3.33, -2.09, -0.11], "As14": [-3.29, 2.23, -0.11], "In46": [-1.71, 0.02, 4.03], "In13": [4.26, 0.02, -0.23], "O170": [2.49, 1.21, -3.65], "O121": [2.38, -2.15, -3.66], "Al152": [2.53, -0.48, -4.36], "As47": [2.62, -2.06, 3.97], "As45": [2.62, 2.08, 4.01], "O228": [-1.91, 0.39, -4.87], "O133": [0.89, -0.48, -5.19], "Al143": [-0.27, 0.85, -5.44], "O119": [-0.15, 2.49, -4.89], "Ga28": [-4.69, 2.15, 1.96], "Ga4": [-5.02, -2.04, -1.88], "Ga2": [-5.01, 2.22, -1.85], "As57": [-0.11, 0.0, 6.1]}, "top, those over 0.1 Å from the start": {"H263": [0.0, 0.0, 0.0], "As31": [-0.01, 0.03, 1.78], "As9": [-0.14, -0.03, -2.09], "In19": [-2.1, 0.06, -0.36], "Ga8": [1.29, 1.94, -1.99], "Ga36": [1.34, -2.08, 1.91], "Ga10": [1.16, -2.16, -1.95], "In46": [-1.7, 0.02, 3.9], "As57": [-0.09, 0.0, 6.0]}, "end, those over 0.1 Å from the start": {"H263": [-0.54, 0.03, 0.77], "As31": [0.14, 0.03, 2.14], "As9": [-0.17, -0.01, -2.37], "In19": [-2.1, 0.05, -0.71], "Ga8": [1.24, 1.92, -1.99], "Ga36": [1.39, -2.14, 1.95], "Ga10": [1.11, -2.11, -1.99], "Ga34": [1.4, 2.19, 1.97], "As47": [2.7, -2.09, 4.02], "As45": [2.7, 2.11, 4.06], "O228": [-1.99, 0.41, -4.95]}}, "other_routes_in_r²SCAN": ["Its top lies 0.11 eV over the given one's."], "run_times": ["r²SCAN relaxation in our DFT code (262 atoms): 150 s on 16 vCPUs (AMD EPYC).", "r²SCAN single point with a search for lower states in our DFT code, 4 runs (262 atoms): 126 to 430 s each on 32 vCPUs (AMD EPYC, Intel Xeon).", "sketches of the reaction's routes from a model of springs: 4 s on 2 vCPUs (AMD EPYC).", "searches for saddles and their ends with a learned potential, and not DFT (262 atoms): 27 s on one shared H100.", "r²SCAN single point in our DFT code, 4 runs (262 atoms): 99 to 176 s each on 32 vCPUs (AMD EPYC, AMD EPYC 9755, Intel Xeon).", "r²SCAN relaxation of a reaction's end in our DFT code, 8 runs (262 atoms): 193 to 1,105 s each on 32 vCPUs (AMD EPYC, Intel Xeon).", "r²SCAN elastic band in our DFT code, 2 runs (262 atoms): 1,163 to 1,856 s each on 32 vCPUs (AMD EPYC, Intel Xeon).", "HSE06 relaxation in our DFT code (262 atoms): 30 s on one H200.", "HSE06 single point with a search for lower states in our DFT code (262 atoms): 59 s on one H200.", "HSE06 relaxation of a reaction's end in our DFT code (262 atoms): 964 s on 32 vCPUs (AMD EPYC).", "HSE06 relaxation of a reaction's end in our DFT code (262 atoms): 29 s on one H100.", "HSE06 elastic band in our DFT code (262 atoms): 266 s on one H100.", "HSE06 single point with a search for lower states in our DFT code, 3 runs (262 atoms): 60 to 62 s each on one H100.", "HISS single point with a search for lower states in our DFT code, 4 runs (262 atoms): 71 to 85 s each on one H100.", "r²SCAN displacements of hydrogen in our DFT code, 3 runs (262 atoms): 256 to 653 s each on 32 vCPUs (AMD EPYC, Intel Xeon)."]}